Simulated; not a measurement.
{"formula": "CaAuAl4Ge2", "space_group": "R-3m", "property": "surface energy and work function", "of": {"face": "(1 0 -1 1)", "termination": "half a plane of Ca, with Al at 0.70 Å beneath it as cut"}, "method": {"name": "r²SCAN on a slab", "program": "dft", "known_error": "In our r²SCAN tests, work functions were 0.2 eV too low on average and up to 0.7 (37 faces of 16 crystals), and five elements' mean surface energies within 21% of measurement; compounds' are untested."}, "notes": ["The surface stress is rough: in our test on one face of a metal, it went from 0.8 to 1.9 N/m with the mesh and the thickness.", "The cut leaves half of one plane on each side, and a face that ends in a whole plane can have very different values.", "The cut breaks 6.7 Ca–Ge (3.05 Å), 4.4 Al–Al (2.97 Å), 4.4 Al–Ge (2.56 Å) and 4.4 Au–Al (2.58 Å) bonds per nm², besides 4.4 Al–Al (3.01 Å) contacts, for the two new faces together.", "The slab is bare and stoichiometric. A learned potential (PET-OMat) chose its cut and starting positions, from which r²SCAN relaxed it. A reconstruction may have been missed, and no other thickness was tried.", "The values leave out spin–orbit coupling."], "structure": {"cell": {"a": 4.182, "c": 32.109}, "sites": [["Ca", "3a", 0, 0, 0], ["Au", "3b", 0, 0, 0.5], ["Al", "6c", 0, 0, 0.1946], ["Al", "6c", 0, 0, 0.4183], ["Ge", "6c", 0, 0, 0.2752]], "relaxed_in": "r²SCAN", "starting_structure": "a guess, made by putting other elements into another crystal's structure, and relaxing or resizing it with learned potentials", "slab": {"atoms": 48, "thickness_A": 10.8, "surface_cell": {"a": 8.36, "b": 10.97, "gamma": 101.0}}}, "values": {"surface_energy_J_per_m2": 1.12, "work_function_eV": 3.68, "tensile_surface_stress_averaged_over_directions_N_per_m": 0.5, "outer_atoms_move_out_from_slab_middle_A": {"Ca": -0.18}}, "ground_state": {"method": "r²SCAN", "program": "dft", "energy_above_hull_meV_per_atom": 0, "magnetic_order": "none"}, "notes_on_the_results": {"notes": ["Another cut of this face gives 1.16 J/m², as the mean of its two sides."]}, "run_times": {"this_property": ["The learned potential PET-OMat, first guess at the structure, which DFT may not use (8 atoms): 7 s on 4 vCPUs (Intel Xeon).", "The learned potential PET-OMat, screening and relaxations of candidate slabs, 3 runs (at most 112 atoms): from 19 s (1 face) to 3.4 min (13 faces) on 16 vCPUs, summing to 4.7 min.", "r²SCAN relaxation in a fixed cell, 4 runs (cell with vacuum): from 18 s (16 atoms, 45 k-points, 5 steps) to 70 s (48 atoms, 20 k-points, 6 steps) on 16 vCPUs (AMD EPYC), summing to 3.4 min.", "r²SCAN single point, 8 runs: from 17 s (8 atoms, 1,300 k-points) to 72 s (48 atoms, 35 k-points, cell with vacuum) on 16 vCPUs, summing to 5.0 min.", "Together these used 3.5 vCPU-hours.", "These runs were for 4 cuts of its faces together."]}}